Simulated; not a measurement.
{"formula": "C10H17NO", "space_group": "P-1", "property": "Bader charges", "method": {"name": "r²SCAN+rVV10, with Bader's analysis of the density", "program": "our DFT code", "known_error": "In our tests on over 100 crystals, our DFT code's and VASP's mean charges of an element differed by 0.01 e in the median, and by about 0.3 e at most, in perchlorates, where our DFT code's match a calculation with all the electrons."}, "notes": ["Sites are numbered by element in the order of the structure's list, and are given only where an element's atoms differ by 0.05 e or more.", "A Bader charge is not an oxidation state: in a salt it's usually smaller, and in an alloy it also counts how the atoms share the space.", "Our own script averages the atoms' charges, and gives any maximum of the density on a bond between two like atoms of a non-metal or metalloid to those atoms.", "The remaining notes are on the crystal's structure and ground state.", "In a crystal of molecules, the gap in r²SCAN+rVV10 was typically 35 to 45% narrower than by G₀W₀ in our tests."], "values": {"mean_charges_e": {"C": 0.06, "H": 0.05, "O": -0.8, "N": -0.71}, "charges_of_unlike_sites_e": {"C1": 0.02, "C2": -0.01, "C3": -0.04, "C4": 0.09, "C5": -0.02, "C6": 0.63, "C7": 0.03, "C8": -0.02, "C9": 0.01, "C10": -0.03, "H1": -0.02, "H2": 0.01, "H3": 0.01, "H4": 0.01, "H5": 0.07, "H6": 0.0, "H7": 0.01, "H8": 0.01, "H9": 0.0, "H10": 0.01, "H11": 0.04, "H12": 0.03, "H13": -0.01, "H14": 0.03, "H15": 0.03, "H16": 0.02, "H17": 0.62}, "mean_basin_volumes_Å3": {"C": 8.7, "H": 6.3, "O": 16.2, "N": 13.0}}, "structure": {"cell": {"a": 7.562, "b": 7.456, "c": 8.779, "alpha": 80.22, "beta": 75.27, "gamma": 70.3}, "sites": [["C", "2i", 0.0031, 0.0662, 0.2604], ["C", "2i", 0.0492, 0.3879, 0.2562], ["C", "2i", 0.1364, 0.5468, 0.6645], ["C", "2i", 0.1364, 0.1905, 0.193], ["C", "2i", 0.1681, 0.2096, 0.0118], ["C", "2i", 0.1667, 0.5138, 0.2302], ["C", "2i", 0.2068, 0.8258, 0.7381], ["C", "2i", 0.2325, 0.3535, 0.6037], ["C", "2i", 0.2736, 0.6609, 0.6356], ["C", "2i", 0.3291, 0.0833, 0.2418], ["H", "2i", 0.0185, 0.0093, 0.3817], ["H", "2i", 0.0311, 0.2633, 0.9743], ["H", "2i", 0.0543, 0.9431, 0.1906], ["H", "2i", 0.1369, 0.2749, 0.5982], ["H", "2i", 0.1185, 0.6335, 0.3023], ["H", "2i", 0.2269, 0.7702, 0.8585], ["H", "2i", 0.247, 0.0695, 0.9678], ["H", "2i", 0.2489, 0.3084, 0.9559], ["H", "2i", 0.2951, 0.9212, 0.694], ["H", "2i", 0.2976, 0.7137, 0.5093], ["H", "2i", 0.332, 0.2649, 0.6785], ["H", "2i", 0.3206, 0.3675, 0.4852], ["H", "2i", 0.3127, 0.0757, 0.37], ["H", "2i", 0.4131, 0.5626, 0.6536], ["H", "2i", 0.3785, 0.9375, 0.2077], ["H", "2i", 0.439, 0.1516, 0.1852], ["H", "2i", 0.5142, 0.6169, 0.0395], ["O", "2i", 0.4033, 0.641, 0.1307], ["N", "2i", 0.3244, 0.4972, 0.1269]], "relaxed_in": "r²SCAN+rVV10", "starting_structure": "a measured one from the Crystallography Open Database"}, "ground_state": {"method": "r²SCAN+rVV10", "program": "our DFT code", "energy_above_hull_meV_per_atom": 164, "magnetic_order": "none"}, "notes_on_the_results": {"notes": ["The remaining notes are on the crystal's structure and ground state.", "Its volume ends 10% smaller than in the measured structure from which it began. The calculation leaves out thermal and zero-point expansion."]}, "run_times": {"this_property": ["Our DFT code, r²SCAN+rVV10 single point with Bader charges (58 atoms, 100 k-points): 31 s on 16 vCPUs (Intel Xeon)."]}}